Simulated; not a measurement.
{"formula": "Rb2PtHgH6", "space_group": "P-3m1", "property": "spin–orbit splittings at the band edges", "method": {"name": "r²SCAN with spin–orbit coupling", "program": "dft", "known_error": "In our tests on 11 semiconductors with no atom heavier than tellurium, r²SCAN's split-off energies were typically 5% under the measured ones (in Carrier and Wei, arXiv:cond-mat/0403409), while its gaps are usually too narrow, and its spin splittings have had only one test against measurement (Sakano et al., arXiv:1205.3005)."}, "notes": ["The bands, and so the gap, were made self-consistent with spin–orbit coupling, with no atom moved.", "The crystal has an inversion, which with time reversal keeps every level twofold, so no band's spins are split.", "The remaining notes are on the crystal's structure and ground state.", "The gap in r²SCAN+rVV10 is typically 20 to 30% too narrow, by our tests."], "values": {"r²SCAN_gap_without_the_coupling_eV": 2.46, "r²SCAN_gap_with_the_coupling_eV": 2.37, "valence_top_at": "H", "conduction_bottom_at": "L", "valence_spin_splitting_meV": 0, "valence_spin_splitting_coefficient_α_eV_Å": 0, "conduction_spin_splitting_meV": 0, "conduction_spin_splitting_coefficient_α_eV_Å": 0}, "structure": {"cell": {"a": 5.655, "c": 7.794}, "sites": [["Rb", "2d", "1/3", "2/3", 0.1815], ["Pt", "1a", 0, 0, 0], ["Hg", "1b", 0, 0, 0.5], ["H", "6i", 0.1369, 0.8631, 0.8786]], "relaxed_in": "r²SCAN+rVV10", "starting_structure": "a calculated one from the Alexandria database"}, "ground_state": {"method": "r²SCAN+rVV10", "program": "dft", "energy_above_hull_meV_per_atom": 104, "magnetic_order": "none"}, "notes_on_the_results": {"notes": ["Without the coupling, neither edge is a threefold level that lies clear of the other bands, so no split-off energy is given."]}, "run_times": {"this_property": ["r²SCAN single point, 2 runs (10 atoms): 5 s (48 k-points) and 10 s (240 k-points) on 4 vCPUs (Intel Xeon).", "r²SCAN single point with band energies, 2 runs (10 atoms, 48 k-points): 7 s (bands at 10 k-points) and 16 s (bands at 40 k-points) on 4 vCPUs (Intel Xeon).", "r²SCAN+SOC single point with band energies (10 atoms, 48 k-points, with a search for the band edges over many further k-points): 7 s on 16 vCPUs (Intel Xeon).", "Together these used 4.4 vCPU-minutes."]}}